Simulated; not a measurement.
{"formula": "K2Pu3O8(SeO3)2", "space_group": "P-1", "property": "refractive index and optical absorption", "method": {"name": "r²SCAN by independent particles, moved to HSE06's gap, without excitons, local fields, phonons or spin–orbit coupling", "program": "dft", "known_error": "We have no test on magnets, and in our tests on 54 other crystals with direct gaps over 1.2 eV, it missed the refractive index measured below the gap by 3% on average."}, "notes": ["Spin–orbit coupling, which is left out, splits a partly filled f shell, and may change the gap and this spectrum markedly.", "The onsets share the error of HSE06's gap. We have no test on such magnets, and in our tests on four magnetic dioxides of actinides HSE06 missed the measured gap by 0.3 eV on average.", "The remaining notes are on the crystal's structure and ground state.", "A partly filled 5f shell has several states in r²SCAN, and a calculation can end in one that is up to 0.1 eV per atom above the lowest, with another gap and another ranking of the magnetic orders.", "r²SCAN puts the filled 5f levels of plutonium too high and the empty ones too low, so the real gap may be much wider than r²SCAN's, as it was by 1.5 to 2 eV in our tests of three dioxides.", "r²SCAN can choose the wrong magnetic order, or give one to a crystal that really has none."], "caution": "Some of these results are doubtful; see the notes after them.", "values": {"refractive_index_at_long_wavelengths": 1.91, "electronic_permittivity": 3.67, "refractive_index_at_589_nm": 2.0, "refractive_index_at_589_nm_by_polarisation": {"at 6° from c": 1.92, "at 41° from b": 2.0, "at 22° from a": 2.07}, "birefringence_at_long_wavelengths": 0.119, "birefringence_at_589_nm": 0.145, "abbe_number": null, "onset_of_direct_absorption_at_1_per_μm_eV": 2.77, "onset_above_band_gap_eV": 0.11, "onset_of_direct_absorption_at_10_per_μm_eV": 2.93, "direct_absorption_at_589_nm_per_μm": 0, "efficiency_of_an_ideal_solar_cell_0.5_μm_thick_by_direct_absorption_percent": 6.8}, "structure": {"cell": {"a": 6.958, "b": 6.826, "c": 8.19, "alpha": 105.57, "beta": 101.37, "gamma": 101.65}, "sites": [["K", "2i", 0.2847, 0.6308, 0.1644], ["Pu", "1a", 0, 0, 0], ["Pu", "2i", 0.406, 0.8158, 0.7732], ["Se", "2i", 0.1561, 0.3126, 0.4391], ["O", "2i", 0.0421, 0.7123, 0.7343], ["O", "2i", 0.0633, 0.2206, 0.9255], ["O", "2i", 0.2837, 0.5682, 0.4829], ["O", "2i", 0.3123, 0.9646, 0.0149], ["O", "2i", 0.2771, 0.174, 0.3088], ["O", "2i", 0.3788, 0.0234, 0.6881], ["O", "2i", 0.4279, 0.6017, 0.8528]], "relaxed_in": "r²SCAN", "starting_structure": "a guess, made by putting other elements into another crystal's structure, and relaxing or resizing it with learned potentials"}, "ground_state": {"method": "r²SCAN", "program": "dft", "energy_above_hull_meV_per_atom": 0, "magnetic_order": "ferromagnetic", "kind_of_order_is_decided_in_this_method": false}, "notes_on_the_results": {"notes": ["Every transition is moved up by 1.63 eV, which makes the least direct gap 2.74 eV, as in HSE06. The band gap in HSE06 is 2.66 eV, and without phonons nothing is absorbed between the two.", "The transition across r²SCAN's least direct gap, at Γ, is forbidden or nearly so: its Kane energy 2|p|²/m is under 0.01 eV. No transition at that point up to 3.0 eV higher has a mean Kane energy of 1 eV.", "Some polarisation reaches 1 per μm at 2.74 eV, and at 3.88 eV all of them do, a spread of 1.14 eV. The first polarisation lies at 48° from c and the last at 20° from b, 83° apart. In between, the strongest absorption falls back to 1.0 per μm, at 2.85 eV.", "Up to 10 eV, the mean ε₂, smoothed by 0.1 eV, has peaks of 1.1 at 3.5 eV, 2.0 at 4.2 eV and 3.7 at 7.5 eV.", "The mean index rises by 0.0955 from 656 to 486 nm, for an Abbe number of 10.4, which doesn't count, since the crystal absorbs at or near those wavelengths.", "Sunlight (AM1.5G) offers 4.4 mA/cm² above the band gap of 2.66 eV, of which a film 500 nm thick on a mirror, with no reflection at its front, absorbs 3.1 by direct transitions. With only the radiative loss of a perfect absorber with that gap, a film's efficiency would be 6.8%. That is as uncertain as the absorption near the edge.", "The shift exceeds the gap that it corrects, so the strength of the absorption near the edge is uncertain. Where that absorption is strong, the index is uncertain too, even at long wavelengths. In a magnet one shift for all transitions is crude, and those within an ion's own shell, which colour many such crystals, are missing. Local fields, which are strong in a molecule or a molecular ion, would lower the index most along its bonds, and can halve the birefringence. With Pu, spin–orbit coupling could lower the edge by anything from almost nothing to about 1.2 eV, and no value from this spectrum is corrected for that. If p, d or f levels of Pu form a band edge, spin–orbit coupling mixes them, which can brighten a weak or forbidden transition, though not one that parity forbids, and can shrink the spread between polarisations. r²SCAN misplaces the f levels of Pu, so the transitions from or to them are unreliable.", "The remaining notes are on the crystal's structure and ground state.", "The crystal's relaxation moved far from the starting structure.", "The ground state's moments on plutonium are the spins alone, without the orbital moments that spin–orbit coupling brings. The real moments on plutonium, and their order, may be quite different, or they may vanish.", "The magnetic order is undecided, since the lowest states are too close to rank with confidence.", "The gap depends on the order: in r²SCAN and on the same k-points, another state, with opposed spins and no net moment, has a gap that is 0.06 eV wider."]}, "run_times": {"this_property": ["HSE06 single point with band energies, 2 runs (21 atoms, 3×3×3 k-mesh, bands at 7 k-points, spin-polarised): 16 to 30 min each on 16 vCPUs (Intel Xeon).", "PBEsol+U single point, with its SCF unconverged (21 atoms, 12 k-points, spin-polarised): 84 s on 4 vCPUs (Intel Xeon).", "PBEsol+U single point, 2 runs (21 atoms, 12 k-points, spin-polarised): 41 s to 4.6 min each on 4 vCPUs (Intel Xeon).", "PBEsol+U search for the lowest filling of the orbitals (21 atoms, 12 k-points, spin-polarised, light settings): 6.8 min on 4 vCPUs (Intel Xeon).", "r²SCAN single point with independent-particle optics, 2 runs (21 atoms, 120 k-points, spin-polarised): 2.0 min (1 k-point for the optics, 65 empty bands) and 25 min (108 empty bands, k·p interpolation between the k-points) on 16 vCPUs.", "Together these used 20 vCPU-hours."]}}